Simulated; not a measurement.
{"material": "amorphous Hf₆₂Si₃₈ oxide", "family": "amorphous high-κ oxides", "design": {"base": "Hf", "second": "Si", "second_percent": 38, "third": null, "third_percent": 0, "fourth": null, "fourth_percent": 0, "nitrogen": 0}, "nominal_atomic_percent": {"Hf": 20.67, "O": 66.67, "Si": 12.67}, "method": "The learned potential PET-MAD-S 1.6 cooled 6 melts of about 102 atoms (starting temperature 4100 to 4500 K) at 90 to 99 K/ps, with its pressure corrected to DFT's, to 45% of their starting temperature, and then to 300 K in a few ps. r²SCAN+rVV10 then relaxed each glass's atoms and volume at 0 K. Springs kept the hot anions from pairing. So fast a quench leaves more disorder than a real glass has, and the composition may really crystallise or unmix. VASP then calculated the cells in r²SCAN+rVV10 at one k-point, without spin. A cell counts as relaxed if no force is over 0.15 eV/Å. A learned potential proposes how the ions follow a strain or a field, and directions in which it slides are pinned. That can leave one cell's modulus a fifth too high. The moduli are Voigt's averages, an upper bound. Neighbours are counted within 1.32 times the cation's usual distance to its three nearest anions, and their means are over the cations. The mean bond length averages each kind of bond's median. The formation energy is from the elements' crystals and molecules, whose runs had their own cutoff and k-meshes, with no correction. The electrons' responses are plain r²SCAN's. The spectrum is of independent electrons on a finer mesh, with the empty bands raised by HSE06's shift. Tauc's line is fitted where α is 30,000 to 200,000 per cm, and no gap is given where it ends well below the cells' lowest transitions. The index is at 633 nm, from ε∞ in a finite field, with that spectrum's dispersion.", "check_against_measurements": {"summary": "Against measurements on dense films and bulk glasses of oxides and oxynitrides, this method's mean error, and its root-mean-square error in a change, were: density 1% low and 5% (45 cases); Young's modulus 18% low and 21% (29 cases); index 1% high and 3% (34 cases); dielectric constant κ 3% low and 37% (76 cases); Tauc gap 13% low and 23% (31 cases, and 1 with no value). Over amorphous materials of all sorts, they were 1% high and 2% for 50 bond lengths, and 1% high and 13% for 53 coordination numbers. No formation energy or thermal conductivity was compared.", "properties": {"density": {"bar": "met", "least_change_taken_as_resolved": "12%"}, "Young's modulus": {"bar": "missed, with an error in a change of 21% (23% among films), against a bar of 11% and 64% for predicting no change", "least_change_taken_as_resolved": "26%"}, "refractive index": {"bar": "missed, with an error in a change of 4.1% among films, against a bar of 3.5% and 19% for predicting no change", "least_change_taken_as_resolved": "7%"}, "dielectric constant κ": {"bar": "missed, with an error in a change of 37% (45% among films), against a bar of 15% and 90% for predicting no change", "least_change_taken_as_resolved": "57%"}, "Tauc gap": {"bar": "missed, with an error in a change of 23%, against a bar of 9% and 39% for predicting no change", "least_change_taken_as_resolved": "26%"}, "mean bond length": {"bar": "missed, with an error in a change of 2.7% among films, against a bar of 2% and 22% for predicting no change", "least_change_taken_as_resolved": "4%"}, "mean coordination number": {"bar": "missed, with an error in a change of 13% (15% among films), against a bar of 10% and 69% for predicting no change", "least_change_taken_as_resolved": "17%"}}}, "density_g_per_cm3": {"mean": 6.748, "standard_error": 0.084, "cells": 6}, "youngs_modulus_gpa": {"mean": 101.951, "standard_error": 8.926, "cells": 6}, "refractive_index": {"mean": 1.866, "standard_error": 0.003, "cells": 4}, "static_dielectric_constant": {"mean": 12.541, "standard_error": 0.354, "cells": 4}, "tauc_gap_ev": {"mean": 5.805, "standard_error": 0.033, "cells": 4}, "mean_coordination": {"mean": 5.433, "standard_error": 0.044, "cells": 6}, "mean_bond_length_angstrom": {"mean": 1.975, "standard_error": 0.004, "cells": 6}, "formation_energy_ev_per_atom": {"mean": -3.403, "standard_error": 0.007, "cells": 6}, "reuss_lower_bound_on_youngs_modulus_gpa": 79.577, "neighbours": {"Hf": {"O": {"number": 6.286, "median_distance_angstrom": 2.111}}, "O": {"Hf": {"number": 1.951, "median_distance_angstrom": 2.111}, "Si": {"number": 0.766, "median_distance_angstrom": 1.628}}, "Si": {"O": {"number": 4.039, "median_distance_angstrom": 1.628}}}, "spectrum": {"note": "Near and below the gap it includes the defect states that so fast a quench leaves.", "photon_energy_ev": [4.8, 5.3, 5.8, 6.3, 6.8, 7.3, 7.8, 8.3, 8.8], "epsilon_2": [0.0, 0.005, 0.045, 0.27, 0.974, 2.071, 2.948, 3.527, 3.63]}, "notes_on_the_results": {"remarks": ["HSE06's highest filled and lowest empty levels at Γ, which may be a defect's, lie 5.67, 5.25, 5.61, 5.58 eV apart in the cells. It puts the six levels on each side of the gap 1.14 eV further apart, on average, than r²SCAN does.", "Tauc's line is fitted to the cells' mean r²SCAN spectrum of independent electrons, raised by that much, where α is 30,000 to 200,000 cm⁻¹. α first reaches 10,000 cm⁻¹ at 5.95 eV and 100,000 cm⁻¹ at 6.65 eV.", "The cells' own indices are 1.859, 1.864, 1.870, 1.869, and those cells' mean density is 6.617 g/cm³."]}, "run_times": ["melt and quench on the learned potential PET-MAD-S 1.6 (with VASP's single points, to correct its pressure), 6 runs (99 to 102 atoms): 5,081 to 6,735 s each on 4 vCPUs (AMD EPYC).", "r²SCAN+rVV10 relaxation in VASP, 6 runs (99 to 102 atoms): 626 to 2,358 s each on 16 vCPUs (AMD EPYC, Intel Xeon).", "r²SCAN response to a field in VASP, 4 runs (102 atoms): 1,164 to 1,713 s each on 16 vCPUs (AMD EPYC).", "r²SCAN+rVV10 force constants in VASP, 4 runs (102 atoms): 696 to 1,017 s each on 16 vCPUs (AMD EPYC).", "r²SCAN+rVV10 elastic constants in VASP, 6 runs (99 to 102 atoms): 999 to 1,406 s each on 16 vCPUs (AMD EPYC).", "HSE06 levels in VASP, 4 runs (102 atoms): 182 to 434 s each on 16 vCPUs (AMD EPYC).", "r²SCAN optical spectrum in VASP, 4 runs (102 atoms): 438 to 1,038 s each on 16 vCPUs (AMD EPYC, Intel Xeon)."]}